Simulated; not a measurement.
{"material": "amorphous Si₅₉P₂₅Al₁₆ oxide", "nominal_atomic_percent": {"Al": 5.25, "O": 67.16, "P": 8.21, "Si": 19.38}, "how_its_cells_were_made": "The learned potential PET-MAD-S 1.6 cooled 6 melts of about 102 atoms (starting temperature 4200 to 4500 K) at 92 to 99 K/ps, with its pressure corrected to DFT's, to 45% of their starting temperature, and then to 300 K in a few ps. VASP, in r²SCAN+rVV10 without spin, then relaxed each glass's atoms and volume at 0 K. Springs kept the hot anions from pairing. So fast a quench leaves more disorder than a real glass has, and the composition may really crystallise or unmix.", "cell": "Number 2 of 5. One cell's values scatter about the glass's.", "atoms_in_the_cell": {"Al": 6, "O": 69, "P": 8, "Si": 20}, "structure": {"method": "A learned potential's quench, last relaxed in r²SCAN+rVV10 by our DFT code.", "cubic_cell_side_angstrom": 11.378, "positions_angstrom": {"Al": [[7.08, 0.48, 8.03], [6.0, 7.92, 2.33], [8.41, 8.03, 0.88], [1.65, 2.21, 7.14], [7.47, 2.78, 5.01], [11.16, 9.75, 3.89]], "O": [[0.86, 5.87, 5.84], [1.89, 7.83, 1.53], [8.97, 7.01, 10.72], [7.2, 1.77, 3.54], [1.15, 3.14, 8.53], [5.98, 6.32, 3.1], [11.22, 0.51, 1.2], [3.54, 11.28, 9.76], [0.88, 9.65, 0.14], [5.39, 3.82, 11.03], [7.61, 8.69, 2.38], [1.09, 10.27, 2.8], [3.48, 10.22, 4.68], [7.59, 11.21, 1.98], [6.91, 8.57, 9.65], [2.44, 3.5, 1.89], [8.24, 0.19, 6.76], [9.09, 4.7, 8.94], [3.39, 5.06, 9.89], [2.84, 0.99, 7.46], [6.89, 4.58, 7.49], [8.05, 3.52, 11.05], [9.03, 1.87, 1.8], [5.39, 0.08, 7.84], [0.03, 7.12, 11.1], [6.82, 5.9, 9.69], [4.39, 8.22, 1.54], [7.73, 10.9, 9.4], [1.74, 8.21, 6.56], [6.64, 1.9, 1.1], [4.75, 7.26, 10.36], [10.81, 1.47, 3.72], [4.73, 4.12, 3.14], [3.41, 2.37, 10.57], [0.85, 5.38, 1.62], [3.44, 9.72, 7.79], [10.68, 7.56, 7.07], [4.78, 3.34, 8.44], [0.16, 3.82, 4.61], [6.98, 4.35, 4.25], [9.18, 2.79, 5.3], [6.81, 4.41, 1.76], [8.54, 8.98, 6.35], [4.28, 8.09, 5.85], [5.47, 8.82, 3.79], [10.37, 10.55, 5.27], [2.36, 4.98, 4.12], [1.18, 3.67, 11.11], [11.31, 3.06, 1.77], [9.26, 8.96, 8.86], [7.12, 2.14, 8.6], [2.28, 7.57, 10.28], [0.2, 1.79, 6.26], [0.08, 8.12, 4.52], [2.16, 3.68, 6.17], [9.83, 9.84, 2.7], [10.38, 2.67, 10.11], [3.46, 6.0, 1.98], [8.6, 9.5, 11.26], [7.87, 10.49, 4.43], [3.14, 7.84, 3.68], [10.18, 4.94, 11.34], [3.52, 7.02, 8.06], [9.7, 6.94, 1.59], [6.73, 7.36, 0.63], [6.22, 2.51, 6.17], [8.24, 6.81, 7.65], [2.46, 0.26, 0.81], [1.16, 1.14, 10.2]], "P": [[8.15, 9.52, 9.8], [7.61, 1.34, 2.17], [1.36, 4.55, 5.24], [6.15, 4.83, 3.11], [10.1, 6.46, 0.19], [1.04, 3.98, 1.23], [4.15, 8.93, 4.53], [3.22, 7.52, 2.18]], "Si": [[8.84, 10.48, 5.76], [6.22, 3.09, 7.67], [8.29, 10.05, 2.97], [7.77, 5.51, 8.43], [10.63, 1.64, 2.15], [9.39, 3.91, 10.29], [0.62, 2.63, 9.92], [4.2, 3.62, 9.92], [3.46, 6.66, 9.63], [9.21, 8.07, 7.46], [3.23, 8.31, 7.11], [3.2, 4.61, 2.8], [1.28, 8.1, 0.02], [0.45, 7.5, 5.93], [10.7, 2.39, 5.09], [6.33, 7.23, 10.43], [6.68, 3.43, 0.46], [2.7, 0.89, 10.69], [1.1, 10.83, 1.31], [3.83, 11.28, 8.12]]}}, "density": {"method": "The volume that VASP's r²SCAN+rVV10 gave after the learned potential's quench.", "known_error": "It was 4% from the measured density (root mean square) in 45 oxide glasses and dense films.", "g_per_cm3": 2.34}, "thermal_conductivity": {"method": "Calculated by the harmonic theory of Allen and Feldman, in r²SCAN+rVV10 without spin, by our plane-wave PAW DFT code. That relaxed the cell's atoms again at its volume, to 0.003 eV/Å, and found its force constants by perturbation theory, at 500 eV and Γ. They were interpolated to 4×4×4 wavevectors, with the long-ranged forces of the Born charges. A mode's diffusivity sums its couplings to the others by the heat flux, and we gave that sum's delta function a Gaussian's standard deviation of 1.5 meV, which is four spacings of the lower half of the modes. The modes have Bose–Einstein statistics, and the structure is frozen at every temperature. Anharmonicity, the long free paths of sound waves, any electrons' heat and a film's interfaces are left out.", "known_error": "It usually reads low, and it failed its check on films. For about 55 bulk oxide glasses at room temperature, it gave a median 0.8 of the measured value, and 0.65 to 1.1 for eight in ten. About a quarter of those were measured as diffusivities, which we multiplied by our own heat capacities. For 19 oxide and nitride films the median was 0.8 too, but that range was 0.5 to 1.6, and it predicted the changes between one laboratory's films no better than assuming none. In–Zn and In–Ga–Zn oxides read 0.45 to 0.75, and no oxide of Hf or Zr could be checked. Other temperatures are nearly unchecked, and the cold values can be much lower still, as Si₃N₄'s was at 100 K.", "at_300_k_w_per_m_k": 0.914, "along_x_y_and_z_at_300_k_w_per_m_k": [0.981, 0.898, 0.864], "by_temperature_w_per_m_k": {"100 K": 0.458, "150 K": 0.636, "200 K": 0.759, "250 K": 0.848, "300 K": 0.914, "400 K": 1.01, "500 K": 1.06, "600 K": 1.1}}, "dielectric_response": {"method": "Perturbation theory in r²SCAN+rVV10 by our DFT code, on a shifted 2×2×2 mesh, with the ions' part from the harmonic modes at Γ. One soft mode can dominate that part in a cell.", "known_error": "These weren't themselves checked against measurements. In 356 oxide cells both constants were a median 2% above those of a method in VASP, whose static constant erred by about 25% against measured oxides. That one was 1.6 to 1.8 times too high for five of nine films with much La or Zr, and only 0.4 to 0.6 of the four highest measured constants, those of Nb₂O₅, SrTa₂O₆, LaLuO₃ and a bismuth borate.", "electronic_dielectric_constant": 2.21, "static_dielectric_constant": 4.18, "mean_born_charges_e": {"Al": 2.78, "O": -1.59, "P": 3.47, "Si": 3.27}}, "notes_on_the_results": {"remarks": ["One melt gave no relaxation. The relaxation stalled."]}, "run_times": ["r²SCAN+rVV10 relaxation, perturbation theory with a field and Allen–Feldman sums in our DFT code (103 atoms): 405 s on 16 vCPUs (AMD EPYC)."]}